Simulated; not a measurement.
{"step": "CHNH2* → CNH2* + H*", "face": "NiSi(010)", "about": "Part of a network of reactions for the thermal atomic layer deposition of NiSi on itself. The slab was cut from the crystal at rev-vdW-DF2's lattice (a = 5.156, b = 3.364, c = 5.600 Å), and is 6.7 Å thick, with its lowest 40% of atoms held and Ni and Si outermost. In rev-vdW-DF2 its surface energy is 16% above that of the lowest face that was tried, (111), at chemical potentials midway between those of the film's equilibria with its two neighbouring solids. In rev-vdW-DF2's tests of this slab with Cl, CO and an adatom, a finer k-mesh than the energies' moved an energy of adsorption by up to 0.01 eV (0.9%), a wider cell (where the site was the same) by 0.05 eV (3.9%), and more held layers by 0.03 eV (2.3%), where the percentages are of those energies' mean size. Large adsorbates in the wide cell also shift the top atoms sideways, by up to 0.5 Å, which those tests don't cover. ", "method": "Plane-wave PAW DFT in our DFT code. rev-vdW-DF2 made the structures and vibrations, from starts that learned potentials proposed, and r²SCAN+rVV10, optB88-vdW and RPBE are single points on those structures. optB88-vdW is close kin to rev-vdW-DF2, so their agreement shows little, and RPBE has no dispersion, so it binds large fragments too weakly. A star marks what is adsorbed. Each fragment is alone in its cell on a clean face, where a film that grows is crowded and rough. Energies are electronic, with no zero-point energy unless they say so. The slab is Ni40Si40, with its lowest 32 atoms held, in a cell of 1.16 nm² by 22.5 Å, with a dipole correction. Its k-mesh is 2×2 shifted for structures and 3×3 shifted for energies, which are extrapolated from a Gaussian smearing of 0.2 eV. Each energy had a search for lower electronic states. rev-vdW-DF2's also tested for a magnet, and the other methods have spin only where it found one. Wavenumbers are with the slab held still, so by the reduced mass the stretch of a bond to one of its atoms is too low, by up to about half where that atom is much the lighter. Reactants and products are each at their lowest found, and apart, from runs that aren't among those timed here. Atoms count as bonded within 1.22 times the sum of their covalent radii plus 0.1 Å, and hollows of different stacking aren't told apart.", "search": "The learned potential PET-MAD began 18 scans and 40 guesses with the bonds half made, and refined the lowest, which it also tried at 24 other places. Another learned potential climbed from 32 copies of the lowest tops. DFT tried 4 of the lowest paths, and a lower one may exist. Moves between sites and conformers are taken to be faster than the step. One calculator jumped between all these structures, which is the likely cause of any warning on its trajectory's energy.", "known_errors": ["Against 15 barriers of small molecules on Ru, Rh, Ir and NiAl, derived from measurements (three are those of functionals that match molecular beams, one of them RPBE), the mean absolute error was 0.41 eV (46% of the mean size) in rev-vdW-DF2, 0.50 (55%) in r²SCAN+rVV10, 0.35 (39%) in optB88-vdW and 0.16 (18%) in RPBE. On average rev-vdW-DF2 put the 7 from the gas 0.56 eV (77%) too low, the 5 splittings on the surface 0.29 eV (31%) too low and the 3 recombinations 0.28 eV (22%) too high. In rev-vdW-DF2, 29 differences between them of over 0.2 eV (0.87 on average) were 58% off, and 86% had the right sign. So rev-vdW-DF2 missed our pass mark (0.2 eV and 25%, with differences under 50% off and 85% right in sign). RPBE met it. Trends between faces are barely tested. No measured case had a halogen, a precursor or a large ligand, or was on Mo or a silicide.", "A random 162 steps were searched again on PET-MAD alone, about three times as hard and from another seed. In rev-vdW-DF2 its top was over 0.1 eV lower (about 14% of a typical barrier) in 24, and that much higher in 11. Only 10 of the lower ones were converged saddles that lead to the products, and those were at most 0.5 eV lower.", "As a test of the program alone, VASP made r²SCAN+rVV10 single points on the same structures for 1099 steps of smaller fragments without spin. Its barriers differed from our DFT code's by a mean 0.004 eV (0.6% of their mean size), and by at most 0.03."], "outcome": "The top is a saddle that was converged on DFT's forces, with a negative curvature along its mode. DFT relaxations from its two sides gave the structures before and after it. Those could stop at 0.05 eV/Å, so either may be a shelf and no true minimum.", "top_above_the_reactants_eV": {"rev-vdW-DF2": 1.19, "r²SCAN+rVV10": 1.29, "optB88-vdW": 1.2, "RPBE": 1.14, "range": "0.15 eV, 12% of their mean size (0.10 eV without RPBE)"}, "reaction_energy_eV": {"rev-vdW-DF2": 0.29, "r²SCAN+rVV10": 0.22, "optB88-vdW": 0.3, "RPBE": 0.34, "range": "0.12 eV, 42% of their mean size (0.08 eV without RPBE)", "signs": "agree"}, "rates": {"about": "By transition-state theory, at kT/h over the highest in free energy of the top and the two sides, with no tunnelling, diffusion or count of equivalent paths. Where two fragments meet, a constant is per site, and is to be multiplied by both coverages. The adsorbate's atoms vibrate harmonically on a rigid slab, with imaginary modes and those under 50 cm⁻¹ raised to that, which understates the entropy of what is loosely bound.", "°C": [200, 300, 400], "forward": {"rev-vdW-DF2_zero_point_change_to_the_top_eV": -0.19, "rev-vdW-DF2_prefactor_over_the_top_at_300_°C_per_s": "5.9e+13", "log10_rate_constant_per_s": {"rev-vdW-DF2": [3.0, 5.0, 6.4], "r²SCAN+rVV10": [1.9, 4.1, 5.7], "optB88-vdW": [2.9, 4.9, 6.3], "RPBE": [3.5, 5.4, 6.8], "range": [1.6, 1.3, 1.1], "range_without_RPBE": [1.1, 0.9, 0.7]}}, "backward": {"rev-vdW-DF2_zero_point_change_to_the_top_eV": -0.07, "rev-vdW-DF2_prefactor_over_the_top_at_300_°C_per_s": "3.2e+13", "log10_rate_constant_per_s": {"rev-vdW-DF2": [4.6, 6.2, 7.4], "r²SCAN+rVV10": [2.7, 4.7, 6.0], "optB88-vdW": [4.6, 6.2, 7.4], "RPBE": [5.6, 7.1, 8.1], "range": [2.9, 2.4, 2.1], "range_without_RPBE": [1.9, 1.5, 1.4]}}}, "in_rev-vdW-DF2": {"apart": {"CHNH2*": "C to 2 Si; N to 1 Ni", "CNH2*": "C to 1 Ni and 2 Si; N to 1 Ni", "H*": "H to 1 Si"}, "along_the_path": {"before": {"eV_against_the_top_on_the_structures_mesh": -1.02, "parting_C1–H2_Å": 1.1, "bonded": "C to 2 Si; N to 1 Ni"}, "top": {"eV_against_the_top_on_the_structures_mesh": 0.0, "parting_C1–H2_Å": 1.91, "bonded": "C to 2 Si; H to 1 Ni"}, "after": {"eV_against_the_top_on_the_structures_mesh": -0.34, "parting_C1–H2_Å": 2.95, "bonded": "C to 2 Si; H to 2 Ni"}}, "at_the_top": {"bonds_to_the_slab_Å": {"C1–Si(s)": [1.91, 1.94], "H2–Ni(s)": [1.55]}, "own_bonds_Å": {"C1–N3": 1.33, "N3–H4": 1.02, "N3–H5": 1.02}, "bader_charge_e": -1.12, "bader_charges_e": {"C1": -0.62, "H2": -0.17, "N3": -1.13, "H4": 0.4, "H5": 0.4}, "work_function_eV": {"clean": 5.01, "with_it": 4.17}, "d_band_centre_of_the_bonded_atoms_when_clean_eV": -1.77, "largest_move_of_a_slab_atom_Å": 0.22, "wavenumbers_cm-1": "378i 78 189 339 416 482 503 523 601 1146 1350 1557 1599 3395 3503", "structure_Å": "C1 0.00 0.00 1.24; H2 -1.57 1.05 0.99; N3 0.21 -0.11 2.55; H4 0.71 0.62 3.07; H5 -0.20 -0.86 3.10; Si(s) 0.95 1.17 0.03; Si(s) -0.99 -1.12 0.06; Ni(s) -2.59 0.48 -0.04"}}, "run_times": ["a search for a fragment's poses with the learned potential PET-MAD (85 atoms): 243 s on 16 vCPUs (Intel Xeon).", "a search for a step's saddles with the learned potential PET-MAD (85 atoms): 684 s on 16 vCPUs (Intel Xeon).", "rev-vdW-DF2 search for a saddle and its ends in our DFT code, with the learned potential PET-MAD choosing the steps, 2 runs (85 atoms): 789 to 2,340 s each on 16 vCPUs (Intel Xeon).", "rev-vdW-DF2 relaxation of a slab in our DFT code (80 atoms): 40 s on 16 vCPUs (Intel Xeon).", "rev-vdW-DF2 single point on a slab in our DFT code, with a search for lower electronic states, 3 runs (80 to 85 atoms): 25 to 288 s each on 16 vCPUs (AMD EPYC, Intel Xeon).", "r²SCAN+rVV10 single point on a slab in our DFT code, with a search for lower electronic states, 2 runs (80 to 85 atoms): 243 to 260 s each on 16 vCPUs (Intel Xeon).", "optB88-vdW single point on a slab in our DFT code, with a search for lower electronic states, 2 runs (80 to 85 atoms): 48 to 49 s each on 16 vCPUs (AMD EPYC, Intel Xeon).", "RPBE single point on a slab in our DFT code, with a search for lower electronic states, 2 runs (80 to 85 atoms): 28 to 41 s each on 16 vCPUs (AMD EPYC).", "searches for saddles and their ends with a learned potential, and not DFT (85 atoms): 25 s on one shared H100.", "rev-vdW-DF2 force constants of an adsorbate by finite differences in our DFT code (85 atoms): 668 s on 16 vCPUs (Intel Xeon)."]}